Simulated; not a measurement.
{"formula": "LaPdCuGe2", "space_group": "I-4m2", "property": "optical response and colour of a metal", "method": {"name": "r²SCAN", "program": "dft", "known_error": "In our tests on 21 metals, its reflectance near 633 nm missed the measured one by 4 percentage points in the median, but by 19 to 28 in copper, TiN and AuAl₂, and in an earlier test by 38 in VN."}, "notes": ["The spectrum is that of independent particles, without local fields or spin–orbit coupling. The free electrons' damping isn't calculated, but taken as 0.1 eV. The transitions between bands are smeared by 0.1 eV, and their lifetimes, which would smooth peaks and dips, are left out.", "A reflectance is a flat surface's at normal incidence, and the colour is that of its mirror reflection in daylight. They and ε are means over polarisations. The film is free-standing and has that mean ε, and the sunlight is AM1.5G. The sphere is far smaller than the wavelength, and a value for a range is a mean over photon energy.", "r²SCAN puts the filled d bands of Cu too high, so any transitions from them begin too low, in a true metal by some tenths of an eV. r²SCAN misplaces the f levels of La, so the transitions from or to them are unreliable.", "The lowest plasmon is taken as the first energy at which ε₁ rises through zero with an ε₂ under 2, or under 5 if that zero is sharp. The strongest peak of energy loss can lie far higher. Over 8 eV ε₁ often grazes zero, so the plasmon can be many eV wide, and another zero could have counted. Its energy hasn't been tested against measurement."], "structure": {"cell": {"a": 4.303, "c": 10.182}, "sites": [["La", "2a", 0, 0, 0], ["Pd", "2c", 0, 0.5, 0.25], ["Cu", "2d", 0, 0.5, 0.75], ["Ge", "4e", 0, 0, 0.3756]], "relaxed_in": "r²SCAN", "starting_structure": "a calculated one from the Alexandria database"}, "values": {"unscreened_plasma_energy_of_free_electrons_eV": 5.4, "least_unscreened_plasma_energy_over_polarisations_eV": 4.84, "polarisation_of_plasmon_and_onset": "along c", "lowest_plasmon_eV": 14.27, "interband_onset_eV": null, "reflectance_percent": {"450 nm": 42, "550 nm": 44, "633 nm": 46, "650 nm": 47}, "permittivity_at_633_nm": {"ε1": 0.14, "ε2": 12}, "interband_ε2": {"0.5 eV": 20, "0.75 eV": 23, "1 eV": 19, "1.25 eV": 12, "1.5 eV": 13, "2 eV": 12, "3 eV": 11, "5 eV": 9.1}, "colour_CIELAB": {"L*": 72, "a*": -1, "b*": 2, "C*": 2}, "sunlight_absorbed_by_an_opaque_piece_percent": 46, "daylight_through_a_10_nm_film_percent": 35, "width_of_hyperbolic_range_eV": 0.0, "absorption_of_a_small_sphere_in_water_um2_per_um3": {"400 to 700 nm": 19, "700 to 1350 nm": 8.5}, "mean_interband_ε2_from_800_to_2500_nm": 17}, "ground_state": {"method": "r²SCAN", "program": "dft", "energy_above_hull_meV_per_atom": 2, "magnetic_order": "none"}, "notes_on_the_results": {"notes": ["The free electrons' plasma energy is 5.40 eV (4.8 across c and 6.4 along c). The plasmon is given for light polarised along c, where the crystal conducts best. That polarisation's ε₁ first rises through zero at 2.95 eV, but with an ε₂ of 8.6 that is too damped to count as a plasmon. The lowest zero that is sharp, or has little loss, is the plasmon at 14.27 eV.", "Up to 8 eV, the mean ε₂ of the transitions between bands has local peaks of 24 at 0.8 eV and 10 at 4.4 eV. For light polarised along c, the ε₂ of the transitions between bands is already over 1 at 0.3 eV, the lowest energy that is looked at, so no onset is given. A clear window, in which it stays under 1 just above the plasmon, is looked for only where the plasmon lies under 5 eV.", "At 633 nm, by axis, ε is 1.8 + 12i across c and −3.2 + 14i along c. Depending on the polarisation, it reflects 42% across c and 53% along c, a contrast of 11 points.", "Between 0.5 and 5 eV, a small sphere of it in water absorbs with its most prominent peak at 3.67 eV, where its cross-section for each volume is 38 μm² per μm³ and ε is 0.48 + 6.6i for the polarisation that absorbs most. The sphere's plasmon needs ε₁ near −3.5 and a small ε₂.", "From 1.45 eV to 2.94 eV, ε₁ is negative for one polarisation and positive for another, and that is the widest of several such stretches. But to count as hyperbolic it has to be larger in size than ε₂ in both, and no such range is 0.05 eV wide. Within that stretch it comes nearest at 2.04 eV, where ε is 3.0 + 11i across c and −3.2 + 13i along c."]}, "run_times": {"this_property": ["r²SCAN single point with independent-particle optics (5 atoms, 600 k-points, 84 bands, k·p interpolation between the k-points): 60 s on 4 vCPUs (AMD EPYC)."]}}